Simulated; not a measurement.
{"formula": "CaAlF5", "space_group": "C2/c", "property": "core-level shift in X-ray photoemission", "of": {"line": "Al 2p", "reference": "aluminium, in space group 225"}, "method": {"name": "r²SCAN without spin–orbit coupling, with a core electron taken out of one atom in a supercell of 56 atoms, and the valence electrons relaxed (ΔSCF). Our own script subtracts the reference crystal's result", "program": "VASP 6.6.1, with our DFT code and pydefect 0.10.1 for a charged supercell's images", "known_error": "Our only tests on halides were five lines of Cl, Br and I, whose shifts lay from 0.3 eV below rough measured ones to 1.7 above them, and in oxides with a gap most shifts were about 1 eV too high."}, "notes": ["The hole leaves the supercell charged. The screening part includes a correction of +1.17 eV for its periodic images, with the electrons' permittivity of 2.0 that our DFT code gives in r²SCAN.", "Where Al is bonded to oxygen or fluorine, as here, its line is less sure than usual. In our tests on oxides, a second code's shifts differed from VASP's by 0.3 to 0.5 eV.", "Counted from the valence band's top, as the known error's measurements of such crystals are too, a shift tells as much of that top as of the atom's charge. Counted from the Fermi level, as most spectra are, the line would lie higher by up to that top's real distance from the conduction band. The top is r²SCAN's, whose error differs between kinds of state, so a small shift between two crystals with unlike tops may be the functional's.", "A positive shift is a higher binding energy than the reference's. The initial-state part is from the level's depth in the ground state, and the screening part is positive where the hole is screened less well than in the reference. Satellites, vibrations and surfaces are left out.", "The level's depth is from the crystal's own cell, and the screening part from two runs of the supercell with the same settings, with the hole and without. There the hole's atom is a species of its own, and the others may have softer PAW files.", "The reference was calculated at its measured structure.", "The remaining notes are on the crystal's structure and ground state.", "The gap of a halide in r²SCAN is typically 25 to 35% too narrow, by our tests."], "structure": {"cell": {"a": 8.722, "b": 6.311, "c": 7.324, "beta": 114.95}, "sites": [["Ca", "4e", 0, 0.4553, 0.25], ["Al", "4a", 0, 0, 0], ["F", "4e", 0, 0.0598, 0.25], ["F", "8f", 0.0123, 0.2836, 0.9725], ["F", "8f", 0.2219, 0.0188, 0.6139]], "relaxed_in": "r²SCAN", "starting_structure": "a measured one from the Crystallography Open Database"}, "values": {"binding_energy_from_the_valence_band_top_eV": 71.92, "binding_energy_shift_eV": -0.78, "initial_state_part_eV": -4.36, "screening_part_eV": 3.58, "counted_from": "the valence band's top", "reference_counted_from": "the Fermi level"}, "ground_state": {"method": "r²SCAN", "program": "our DFT code", "energy_above_hull_meV_per_atom": 5, "magnetic_order": "none"}, "run_times": {"this_property": ["Our DFT code, r²SCAN DFPT permittivity and Born charges with their ground state (14 atoms, 60 k-points, further k-points of its own for the field's response): 8 s on 16 vCPUs (AMD EPYC).", "pydefect, image-charge correction: 2 s on 4 vCPUs (AMD EPYC).", "Its runs, timed or not, include those on its reference."]}}